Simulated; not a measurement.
{"formula": "MoNiP2", "space_group": "P6_3/mmc", "property": "electron–phonon coupling and superconductivity", "method": {"name": "Harmonic phonons and their coupling to the electrons by linear response in r²SCAN, without spin–orbit coupling, and then the isotropic Eliashberg equations, with an assumed μ* of 0.13, the conventional value (arXiv:cond-mat/9604124), which we take at the phonons' root mean square energy", "program": "dft", "known_error": "In our tests on 39 superconductors it gave 0.3 to 5.5 times the measured transition temperature, and typically 1.3 times, on 20 its λ was typically 1.5 times the value inferred from experiment, and a few metals that hardly superconduct, or don't, got transitions of up to 12 K."}, "notes": ["The mesh of phonons stands for a supercell 11 Å wide. The electrons' smearing of 0.4 eV, with which the phonons were calculated, can hide a weak charge-density wave. For the sums over the Fermi surface, the phonons and their coupling were interpolated onto a much denser mesh.", "With an eighth of the points on the mesh for the Fermi surface, λ comes out within 1%. The full mesh's density of states is within 3% of the converged one. The phonons' own mesh wasn't refined. At q = (0, 0, 0.5) and q = (0.5, 0, 0.5) in the reciprocal axes of the cell that is given, where a distortion would double the primitive cell, the phonons are merely interpolated, so an instability there could be missed.", "A transition temperature of zero means that none was found down to 0.1 K."], "values": {"electron_phonon_coupling_lambda": 0.25, "lambda_by_the_element_that_moves": {"Mo": 0.09, "Ni": 0.07, "P": 0.08}, "three_lowest_branches_share_of_lambda_percent": 33, "most_strongly_coupled_share_of_the_zone_that_gives_half_of_lambda_percent": 41, "superconducting_temperature_K": 0.0, "superconducting_temperature_at_other_mu_star_K": {"0.10": 0, "0.16": 0}, "superconducting_temperature_anisotropic_K": 0.0, "sommerfeld_coefficient_with_phonon_enhancement_mJ_per_K2_per_mol_of_formula_units": 3.1, "states_of_both_spins_at_fermi_level_per_eV_per_atom": 0.26, "plasma_energy_eV": 3.4, "root_mean_square_fermi_speed_1e6_m_per_s": 0.48, "coupling_weighted_logarithmic_mean_phonon_energy_meV": 23, "coupling_weighted_root_mean_square_phonon_energy_meV": 28, "lambda_times_mean_square_phonon_energy_meV2": 200, "phonon_energy_below_which_half_of_lambda_lies_meV": 20, "highest_phonon_energy_meV": 52}, "structure": {"cell": {"a": 3.331, "c": 11.133}, "sites": [["Mo", "2b", 0, 0, 0.25], ["Ni", "2a", 0, 0, 0], ["P", "4f", "1/3", "2/3", 0.112]], "relaxed_in": "r²SCAN", "starting_structure": "a calculated one from the Materials Project"}, "ground_state": {"method": "r²SCAN", "program": "dft", "energy_above_hull_meV_per_atom": 0, "magnetic_order": "none"}, "run_times": {"this_property": ["r²SCAN single point, 2 runs (8 atoms): 7 s (98 k-points) and 16 s (1,125 k-points) on 4 vCPUs (Intel Xeon).", "r²SCAN relaxation (8 atoms, 484 k-points, 5 steps): 19 s on 4 vCPUs (Intel Xeon).", "r²SCAN DFPT electron–phonon coupling with its ground state, Boltzmann resistivity and Eliashberg equations (8 atoms, 432 k-points, 16-point q-mesh, 8,192-point fine k- and q-mesh): 14 min on 60 vCPUs (Intel Xeon).", "Together these used 14 vCPU-hours."]}}